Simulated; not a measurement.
{"formula": "Y3Pd3Al8", "space_group": "Immm", "property": "electric field gradients and quadrupole couplings", "method": {"name": "r²SCAN", "program": "our DFT code", "known_error": "In our tests on 74 crystals, 83 quadrupole couplings of various elements lay typically 10% from the measured ones, and within 25% four times in five, though small ones can be far off."}, "notes": ["The gradients are for atoms at rest. Vzz is the tensor's principal value of largest size. A coupling is the size of eQVzz/h, for the isotope's tabulated quadrupole moment Q (Stone, IAEA, INDC(NDS)-0833, 2021). A site's number counts its element's sites in the structure's order."], "caution": "Some of these results are doubtful; see the notes after them.", "values": {"sites": {"Y1": {"Vzz_1e21_V_per_m2": -3.76, "asymmetry": 0.56}, "Y2": {"Vzz_1e21_V_per_m2": -3.95, "asymmetry": 0.7}, "Pd1": {"Vzz_1e21_V_per_m2": 5.48, "asymmetry": 0.08, "isotope": "105Pd", "quadrupole_coupling_size_MHz": 87.4, "highest_NQR_line_MHz": 26.2}, "Pd2": {"Vzz_1e21_V_per_m2": -1.31, "asymmetry": 0.21, "isotope": "105Pd", "quadrupole_coupling_size_MHz": 21.0, "highest_NQR_line_MHz": 6.23}, "Al1": {"Vzz_1e21_V_per_m2": 1.19, "asymmetry": 0.14, "Vzz_axis": "at 42° to its shortest bond (to Pd)", "isotope": "27Al", "quadrupole_coupling_size_MHz": 4.21, "highest_NQR_line_MHz": 1.26}, "Al2": {"Vzz_1e21_V_per_m2": 1.51, "asymmetry": 1.0, "isotope": "27Al", "quadrupole_coupling_size_MHz": 5.37, "highest_NQR_line_MHz": 1.42}}}, "structure": {"cell": {"a": 4.305, "b": 9.914, "c": 12.22}, "sites": [["Y", "2a", 0, 0, 0], ["Y", "4i", 0, 0, 0.3123], ["Pd", "2d", 0.5, 0, 0.5], ["Pd", "4h", 0, 0.2106, 0.5], ["Al", "8l", 0, 0.2839, 0.1211], ["Al", "8l", 0, 0.3663, 0.3366]], "relaxed_in": "r²SCAN", "starting_structure": "a calculated one from the Alexandria database"}, "ground_state": {"method": "r²SCAN", "program": "our DFT code", "energy_above_hull_meV_per_atom": 52, "magnetic_order": "none"}, "notes_on_the_results": {"notes": ["By Löwdin's projections, Al1's p orbital along the axis of Vzz holds 0.72 electrons, and the two across it 0.81 each on average; Al2's p orbital along the axis of Vzz holds 0.73 electrons, and the two across it 0.82 each on average. These counts move charge from anions to cations, so they compare only between sites with like neighbours, and to about 0.03 electron. In our tests an imbalance of under 0.2 electron followed the gradient poorly.", "The gradient at Pd1 and Pd2 is what is left of large parts that cancel. In our repeats of gradients over 0.3 × 10²¹ V/m² that passed our other checks, our DFT code's and VASP's sizes differed by over a quarter at 3 of 36 sites of Pd and 12 of 55 of Pt.", "At Y1, Y2, Pd1 and Pd2, a coarser mesh of k-points may change the gradient by up to a quarter, or by 0.04 × 10²¹ V/m² where it is small.", "Where the asymmetry is near 1, Vzz's sign and axis say little."]}, "run_times": {"this_property": ["Our DFT code, r²SCAN single point with electric field gradients, 2 runs (14 atoms): 10 s (375 k-points) and 11 s (768 k-points) on 16 vCPUs (AMD EPYC).", "Our DFT code, r²SCAN single point (14 atoms, 375 k-points): 10 s on 16 vCPUs (AMD EPYC).", "Together these used 8.3 vCPU-minutes."]}}